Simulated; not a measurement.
{"material": "amorphous As₃₅Se₄₅S₂₀", "family": "selector and phase-change alloys", "design": {"base": "Se", "second": "As", "second_percent": 35, "third": "S", "third_percent": 20, "fourth": null, "fourth_percent": 0}, "nominal_atomic_percent": {"As": 35.0, "S": 20.0, "Se": 45.0}, "method": "One cell of this glass, which learned potentials quenched from the melt and DFT then relaxed. One cell's values scatter about the glass's. The melts were cooled under a load, which was chosen to bring six trial glasses near their measured densities. So fast a quench leaves more disorder than a real glass has, and the composition may really crystallise or unmix. VASP then calculated the cells in r²SCAN+rVV10 at one k-point, without spin. A cell counts as relaxed if no force is over 0.15 eV/Å. A learned potential proposes how the ions follow a strain or a field, and directions in which it slides are pinned. That can leave one cell's modulus a fifth too high. The moduli are Voigt's averages, an upper bound. Neighbours are counted within 0.4 Å of the sum of their covalent radii but not across four-membered rings, and their means are over the atoms. The mean bond length averages each kind of bond's median. The formation energy is from the elements' crystals and molecules, whose runs had their own cutoff and k-meshes, with no correction. The electrons' responses are plain r²SCAN's. The spectrum is of independent electrons on a finer mesh, with the empty bands raised by HSE06's shift. Tauc's line is fitted where α is 100,000 to 400,000 per cm. The index is at 1550 nm, from that spectrum alone. The index leaves out the defects' absorption, below the Tauc gap or under 0.25 eV in r²SCAN. A nearly gapless cell's index can be a fifth from the others'.", "check_against_measurements": {"summary": "Against measurements on chalcogenide films and glasses, this method's mean error, and its root-mean-square error in a change, were: density 3% low and 4% (32 cases, and 1 with no value); Young's modulus 14% low and 20% (32 cases); index 7% high and 11% (18 cases); dielectric constant κ 4% high and 24% (8 cases, and 2 with no value); Tauc gap 22% low and 29% (27 cases). Over amorphous materials of all sorts, they were 1% high and 2% for 50 bond lengths, and 1% high and 13% for 53 coordination numbers. Between like materials the Tauc gap did no better than predicting no change. There were too few cases to judge dielectric constant κ. No formation energy or thermal conductivity was compared.", "properties": {"density": {"bar": "met", "least_change_taken_as_resolved": "10%"}, "Young's modulus": {"bar": "missed, with an error in a change of 20%, against a bar of 13% and 44% for predicting no change", "least_change_taken_as_resolved": "22%"}, "refractive index": {"bar": "missed, with an error in a change of 11%, against a bar of 3.5% and 22% for predicting no change", "least_change_taken_as_resolved": "13%"}, "mean bond length": {"bar": "missed, with an error in a change of 2.7% among films, against a bar of 2% and 22% for predicting no change", "least_change_taken_as_resolved": "4%"}, "mean coordination number": {"bar": "missed, with an error in a change of 13% (15% among films), against a bar of 10% and 69% for predicting no change", "least_change_taken_as_resolved": "17%"}}, "failed": {"Tauc gap, between like materials": "an error in a change of 29%, against a bar of 9% and 24% for predicting no change"}}, "atoms_in_the_cell": {"As": 36, "S": 20, "Se": 46}, "density_g_per_cm3": 4.067, "youngs_modulus_gpa": 17.459, "mean_coordination": 2.373, "mean_bond_length_angstrom": 2.379, "formation_energy_ev_per_atom": -0.03, "static_dielectric_constant": 11.136, "refractive_index": 2.811, "tauc_gap_ev": 1.578, "bulk_modulus_gpa": 14.516, "shear_modulus_gpa": 6.717, "electronic_dielectric_constant": 8.139, "hse06_gap_between_levels_at_gamma_ev": 0.929, "failures": [], "structure_from_the_learned_potential": {"cubic_cell_side_angstrom": 14.262, "positions_angstrom": {"As": [[9.244, 3.74, 9.01], [3.343, 9.971, 3.954], [11.267, 9.833, 12.066], [2.858, 9.587, 13.677], [5.08, 11.723, 12.997], [7.398, 6.315, 8.281], [8.261, 9.787, 10.297], [8.063, 10.693, 1.962], [13.347, 13.015, 0.847], [3.723, 0.614, 13.741], [2.112, 6.858, 4.613], [8.879, 0.51, 7.76], [9.344, 0.304, 0.824], [8.494, 11.302, 5.727], [5.742, 12.333, 9.15], [14.07, 13.944, 6.937], [5.848, 9.228, 7.37], [5.674, 3.58, 5.034], [1.299, 7.204, 11.84], [11.569, 12.393, 4.976], [5.125, 0.716, 7.137], [7.483, 6.257, 3.692], [1.326, 13.053, 3.906], [4.624, 6.81, 2.362], [3.027, 4.752, 7.117], [12.83, 9.24, 0.473], [0.017, 4.046, 12.435], [9.562, 2.402, 3.376], [7.391, 3.885, 13.429], [7.416, 8.291, 13.524], [12.793, 7.348, 5.247], [8.483, 5.272, 11.606], [1.288, 2.462, 4.968], [12.366, 5.884, 0.23], [12.465, 13.567, 11.555], [1.713, 14.028, 10.142]], "S": [[7.759, 4.453, 5.041], [5.213, 4.015, 12.891], [0.184, 5.768, 5.091], [11.913, 13.236, 7.076], [5.076, 7.26, 7.994], [1.745, 2.888, 7.139], [10.519, 9.789, 9.97], [7.382, 10.194, 4.076], [7.98, 8.503, 1.474], [9.951, 5.775, 8.562], [6.839, 6.373, 10.54], [3.115, 11.961, 2.983], [14.058, 7.362, 0.796], [2.808, 11.672, 12.757], [1.887, 5.267, 12.813], [4.946, 10.004, 0.239], [6.301, 5.321, 1.973], [1.739, 9.062, 7.226], [5.224, 10.135, 9.348], [9.98, 4.305, 2.205]], "Se": [[13.584, 3.827, 0.499], [11.487, 8.945, 2.448], [11.13, 5.606, 5.435], [12.588, 5.753, 12.064], [5.495, 13.509, 0.358], [10.724, 10.283, 5.752], [0.237, 10.851, 1.157], [5.763, 12.651, 6.724], [10.08, 1.837, 13.377], [3.531, 8.105, 11.867], [13.418, 1.469, 5.427], [8.194, 12.022, 9.472], [9.424, 6.98, 13.013], [8.225, 8.521, 7.657], [6.35, 1.26, 5.105], [10.485, 11.025, 2.112], [2.812, 13.053, 8.388], [14.02, 0.82, 9.07], [3.027, 1.873, 10.491], [11.833, 4.674, 3.33], [5.389, 7.064, 4.65], [13.457, 11.941, 10.07], [2.779, 0.545, 4.668], [1.045, 6.407, 9.566], [2.71, 5.384, 2.778], [10.097, 0.563, 9.909], [13.871, 9.875, 7.226], [8.198, 10.44, 12.802], [11.037, 12.146, 12.845], [9.34, 13.273, 4.587], [13.597, 9.995, 11.37], [11.153, 2.662, 10.029], [0.804, 0.064, 1.934], [6.814, 1.156, 8.863], [0.005, 13.998, 13.141], [5.225, 3.806, 7.412], [11.171, 0.86, 2.299], [1.286, 8.829, 3.43], [4.308, 2.879, 0.284], [7.719, 1.669, 2.005], [9.652, 2.573, 6.904], [2.91, 4.958, 9.506], [12.751, 7.877, 7.598], [4.705, 0.661, 11.58], [7.984, 1.816, 12.311], [2.892, 10.65, 6.313]]}}, "structure_relaxed_by_dft": {"cubic_cell_side_angstrom": 14.171, "positions_angstrom": {"As": [[9.558, 3.809, 8.82], [2.994, 9.87, 3.804], [11.434, 9.633, 11.682], [2.927, 9.555, 13.854], [5.097, 11.752, 13.043], [6.906, 6.207, 8.366], [8.186, 9.59, 10.307], [7.993, 10.626, 2.007], [12.853, 12.879, 0.283], [3.751, 0.697, 13.764], [2.044, 6.853, 4.525], [9.321, 0.42, 7.919], [9.217, 0.195, 1.134], [8.334, 11.175, 5.897], [5.881, 12.259, 9.162], [14.105, 0.015, 6.814], [5.642, 9.153, 7.404], [5.587, 3.715, 5.319], [1.287, 7.214, 11.812], [11.356, 12.503, 5.004], [5.367, 0.755, 7.329], [7.554, 6.22, 3.894], [0.989, 12.88, 3.319], [4.765, 6.812, 2.352], [2.937, 4.588, 7.135], [12.222, 9.06, 0.616], [0.023, 3.934, 12.381], [9.426, 2.432, 3.549], [7.408, 3.866, 13.392], [7.467, 8.167, 13.562], [12.653, 6.999, 5.263], [8.372, 5.191, 11.452], [1.363, 2.421, 4.546], [12.146, 5.722, 0.189], [12.351, 13.247, 10.712], [1.765, 13.951, 9.941]], "S": [[7.708, 4.496, 5.376], [5.222, 4.021, 12.86], [0.292, 5.575, 5.199], [12.01, 13.319, 7.089], [4.833, 7.16, 8.124], [2.43, 2.429, 6.555], [10.393, 9.208, 9.768], [7.294, 10.17, 4.117], [8.255, 8.439, 1.528], [10.309, 5.768, 8.291], [6.597, 6.331, 10.644], [2.797, 11.687, 2.535], [13.673, 7.324, 0.825], [2.809, 11.631, 12.889], [1.894, 5.22, 12.652], [5.087, 9.974, 0.328], [6.404, 5.225, 2.177], [1.799, 9.391, 7.165], [5.169, 10.128, 9.396], [9.9, 4.303, 2.345]], "Se": [[13.524, 3.781, 0.542], [11.533, 9.344, 2.917], [11.093, 5.254, 5.703], [12.514, 5.633, 11.928], [5.487, 13.489, 0.552], [10.666, 10.4, 5.944], [14.011, 10.726, 0.435], [5.896, 12.608, 6.726], [10.012, 1.641, 13.564], [3.537, 8.086, 12.028], [13.352, 1.708, 5.269], [8.295, 11.835, 9.468], [9.406, 6.877, 12.815], [7.929, 8.345, 7.517], [6.161, 1.367, 5.15], [10.382, 11.252, 2.236], [2.958, 13.163, 8.164], [14.065, 1.137, 8.963], [2.998, 1.84, 10.555], [11.826, 4.587, 3.377], [5.424, 7.15, 4.661], [13.208, 11.37, 9.018], [2.579, 0.339, 4.1], [1.094, 6.664, 9.436], [2.71, 5.509, 2.633], [10.31, 0.681, 10.365], [13.743, 9.823, 6.862], [8.238, 10.291, 12.719], [10.866, 11.968, 12.149], [9.041, 13.318, 4.977], [13.707, 9.943, 10.795], [11.228, 2.819, 10.48], [0.516, 14.152, 1.352], [7.242, 1.233, 8.9], [13.749, 14.03, 12.494], [5.163, 3.819, 7.73], [11.049, 0.868, 2.567], [0.885, 8.748, 3.526], [4.299, 2.988, 0.392], [7.6, 1.668, 2.153], [10.3, 2.369, 6.992], [2.345, 4.634, 9.478], [12.683, 7.851, 7.559], [4.764, 0.699, 11.615], [7.956, 1.71, 12.411], [2.615, 11.014, 5.981]]}}, "run_times": ["melt and quench on a learned NEP in LAMMPS, and an anneal on PET-MAD-S 1.6, 6 runs (98 to 102 atoms): 1,254 to 1,806 s each on 4 vCPUs (AMD EPYC).", "r²SCAN+rVV10 relaxation in VASP, 6 runs (98 to 102 atoms): 497 to 2,151 s each on 16 vCPUs (AMD EPYC).", "r²SCAN response to a field in VASP, 4 runs (98 to 102 atoms): 1,956 to 2,791 s each on 16 vCPUs (AMD EPYC).", "r²SCAN+rVV10 force constants in VASP, 4 runs (98 to 102 atoms): 728 to 1,399 s each on 16 vCPUs (AMD EPYC).", "r²SCAN+rVV10 elastic constants in VASP, 6 runs (98 to 102 atoms): 788 to 1,705 s each on 16 vCPUs (AMD EPYC, Intel Xeon).", "HSE06 levels in VASP, 4 runs (98 to 102 atoms): 197 to 268 s each on 16 vCPUs (AMD EPYC).", "r²SCAN optical spectrum in VASP, 4 runs (98 to 102 atoms): 378 to 904 s each on 16 vCPUs (AMD EPYC, Intel Xeon)."]}